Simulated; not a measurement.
{"material": "amorphous Ti₈₂Al₁₈ oxide", "family": "optical oxide films and glasses", "design": {"base": "Ti", "second": "Al", "second_percent": 18, "third": null, "third_percent": 0, "fourth": null, "fourth_percent": 0}, "nominal_atomic_percent": {"Al": 6.19, "O": 65.64, "Ti": 28.18}, "method": "The learned potential PET-MAD-S 1.6 cooled 6 melts of about 99 atoms (starting temperature 2800 to 3200 K) at 62 to 210 K/ps, with its pressure corrected to DFT's, to 45% of their starting temperature, and then to 300 K in a few ps. r²SCAN+rVV10 then relaxed each glass's atoms and volume at 0 K. Springs kept the hot anions from pairing. So fast a quench leaves more disorder than a real glass has, and the composition may really crystallise or unmix. VASP then calculated the cells in r²SCAN+rVV10 at one k-point, without spin. A cell counts as relaxed if no force is over 0.15 eV/Å. A learned potential proposes how the ions follow a strain or a field, and directions in which it slides are pinned. That can leave one cell's modulus a fifth too high. The moduli are Voigt's averages, an upper bound. Neighbours are counted within 1.32 times the cation's usual distance to its three nearest anions, and their means are over the cations. The mean bond length averages each kind of bond's median. The formation energy is from the elements' crystals and molecules, whose runs had their own cutoff and k-meshes, with no correction. The electrons' responses are plain r²SCAN's. The spectrum is of independent electrons on a finer mesh, with the empty bands raised by HSE06's shift. Tauc's line is fitted where α is 30,000 to 200,000 per cm, and no gap is given where it ends well below the cells' lowest transitions. The index is at 633 nm, from ε∞ in a finite field, with that spectrum's dispersion.", "check_against_measurements": {"summary": "Against measurements on dense films and bulk glasses of oxides and oxynitrides, this method's mean error, and its root-mean-square error in a change, were: density 1% low and 5% (45 cases); Young's modulus 18% low and 21% (29 cases); index 1% high and 3% (34 cases); dielectric constant κ 3% low and 37% (76 cases); Tauc gap 13% low and 23% (31 cases, and 1 with no value). Over amorphous materials of all sorts, they were 1% high and 2% for 50 bond lengths, and 1% high and 13% for 53 coordination numbers. No formation energy or thermal conductivity was compared.", "properties": {"density": {"bar": "met", "least_change_taken_as_resolved": "12%"}, "Young's modulus": {"bar": "missed, with an error in a change of 21% (23% among films), against a bar of 11% and 64% for predicting no change", "least_change_taken_as_resolved": "26%"}, "refractive index": {"bar": "missed, with an error in a change of 4.1% among films, against a bar of 3.5% and 19% for predicting no change", "least_change_taken_as_resolved": "7%"}, "dielectric constant κ": {"bar": "missed, with an error in a change of 37% (45% among films), against a bar of 15% and 90% for predicting no change", "least_change_taken_as_resolved": "57%"}, "Tauc gap": {"bar": "missed, with an error in a change of 23%, against a bar of 9% and 39% for predicting no change", "least_change_taken_as_resolved": "26%"}, "mean bond length": {"bar": "missed, with an error in a change of 2.7% among films, against a bar of 2% and 22% for predicting no change", "least_change_taken_as_resolved": "4%"}, "mean coordination number": {"bar": "missed, with an error in a change of 13% (15% among films), against a bar of 10% and 69% for predicting no change", "least_change_taken_as_resolved": "17%"}}}, "density_g_per_cm3": {"mean": 3.815, "standard_error": 0.024, "cells": 6}, "youngs_modulus_gpa": {"mean": 131.914, "standard_error": 5.082, "cells": 6}, "refractive_index": {"mean": 2.312, "standard_error": 0.013, "cells": 4}, "static_dielectric_constant": {"mean": 25.212, "standard_error": 0.708, "cells": 4}, "tauc_gap_ev": {"mean": 4.105, "standard_error": 0.025, "cells": 4}, "mean_coordination": {"mean": 5.456, "standard_error": 0.036, "cells": 6}, "mean_bond_length_angstrom": {"mean": 1.919, "standard_error": 0.004, "cells": 6}, "formation_energy_ev_per_atom": {"mean": -3.277, "standard_error": 0.002, "cells": 6}, "reuss_lower_bound_on_youngs_modulus_gpa": 122.657, "neighbours": {"Al": {"O": {"number": 5.056, "median_distance_angstrom": 1.844}}, "O": {"Al": {"number": 0.467, "median_distance_angstrom": 1.844}, "Ti": {"number": 2.387, "median_distance_angstrom": 1.933}}, "Ti": {"O": {"number": 5.542, "median_distance_angstrom": 1.933}}}, "spectrum": {"note": "Near and below the gap it includes the defect states that so fast a quench leaves.", "photon_energy_ev": [3.1, 3.6, 4.1, 4.6, 5.1, 5.6, 6.1, 6.6, 7.1], "epsilon_2": [0.0, 0.0, 0.04, 1.336, 4.311, 6.321, 6.717, 6.156, 5.517]}, "notes_on_the_results": {"remarks": ["1 of the 6 melts showed Bragg peaks at first, and ended amorphous only when cooled again, faster.", "HSE06's highest filled and lowest empty levels at Γ, which may be a defect's, lie 4.12, 4.02, 4.04, 4.04 eV apart in the cells. It puts the six levels on each side of the gap 1.20 eV further apart, on average, than r²SCAN does.", "Tauc's line is fitted to the cells' mean r²SCAN spectrum of independent electrons, raised by that much, where α is 30,000 to 200,000 cm⁻¹. α first reaches 10,000 cm⁻¹ at 4.25 eV and 100,000 cm⁻¹ at 4.60 eV.", "The cells' own indices are 2.326, 2.329, 2.272, 2.320, and those cells' mean density is 3.827 g/cm³."]}, "run_times": ["melt and quench on the learned potential PET-MAD-S 1.6 (with VASP's single points, to correct its pressure), 6 runs (99 atoms): 7,193 to 10,864 s each on 4 vCPUs (AMD EPYC).", "r²SCAN+rVV10 relaxation in VASP, 6 runs (99 atoms): 450 to 2,067 s each on 16 vCPUs (AMD EPYC, Intel Xeon).", "r²SCAN response to a field in VASP, 4 runs (99 atoms): 736 to 1,380 s each on 16 vCPUs (AMD EPYC, Intel Xeon).", "r²SCAN+rVV10 force constants in VASP, 4 runs (99 atoms): 692 to 1,375 s each on 16 vCPUs (AMD EPYC).", "r²SCAN+rVV10 elastic constants in VASP, 6 runs (99 atoms): 1,104 to 3,248 s each on 16 vCPUs (AMD EPYC, Intel Xeon).", "HSE06 levels in VASP, 4 runs (99 atoms): 232 to 414 s each on 16 vCPUs (AMD EPYC, Intel Xeon).", "r²SCAN optical spectrum in VASP, 4 runs (99 atoms): 473 to 769 s each on 16 vCPUs (AMD EPYC, Intel Xeon)."]}